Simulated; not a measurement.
{"film": "amorphous Ga–Zn oxide (Ga:Zn = 1:5)", "defect": "one added H", "method": "Plane-wave PAW DFT in VASP 6.6.1, with the potentials In_d, Ga_d_GW, Zn, O and H, at 450 eV, in a periodic amorphous cell of about 72 metal atoms, made self-consistent at the one k-point (¼, ¼, ¼). Each run begins with a rough one in PBEsol, which in a charged cell gives a BRMIX warning, as it starts from neutral atoms. Every run is a single point at a structure that r²SCAN relaxed in our DFT code, in a cell that a learned potential had quenched. A defect's structure is a minimum from a search about one site. It needn't be the lowest there, nor its charge the stable one. The cell has one defect for about 100 O, and a uniform background cancels any charge. Its O are matched to the perfect film's by the least movement, which also names any vacant site, and a distance from the defect is from the nearest of that site and its H. r²SCAN and LAK are meta-GGAs, and HSE06 is a screened hybrid. A quadrupole coupling, as NMR sees it, is C_Q = eQV_zz/h, where V_zz is the largest principal value in size of the electric field gradient at the nucleus, with the atoms at rest and no spin. η is that tensor's asymmetry, from 0 to 1, and near 1 the sign of C_Q means little. Q is 2.85783 for ²H, −25.58 for ¹⁷O, 772 for ¹¹⁵In, 107 for ⁷¹Ga and 122 for ⁶⁷Zn, in mb (Pyykkö, Mol. Phys. 116, 1328, 2018), the last good to 8%. The cores are frozen, so their polarisation is left out. The atoms described are any H, any hydroxyl's O, the nearest metal to any H on metal and, where electrons are trapped, the nearby metal or pair of metals whose spheres gain most s electrons in r²SCAN. Beside an H, those must also match the metals that hold the electrons in our DFT code. If that leaves no O or no metal, the most changed one is added, which is that within 4 Å whose 1s level the defect moves most, up or down. In, Ga and Zn count as bonded to O within 2.65, 2.35 and 2.5 Å, and to H within 2.45, 2.2 and 2.25, and H to O within 1.3.", "film's_making": "The film is modelled by 7 cubic, periodic and stoichiometric cells of 150 atoms, with no surface and no hydrogen of their own. A learned potential cooled each from a melt, at 30 K/ps from 1,900 to 700 K, at no pressure. Most compositions were cooled more slowly, but those like this one then tend to crystallise. 1 more of this film's cells was dropped for beginning to crystallise. r²SCAN relaxed the cells to zero pressure, though a cube keeps a shear stress of about 1 GPa, and aged them: it put a vacancy (neutral, and +2) or a proton at each O, or a hydride beside each metal atom, relaxed, undid that and relaxed again, and kept any form that was over 0.04 eV lower with no O–O or metal–metal bond. A wider search can still find lower ones. A sputtered or ALD film isn't made so, and its structure may differ.", "known_errors": "Against PySCF's r²SCAN with all electrons in 11 small molecules, the gradients at In, Ga and Zn were on average 10 to 12% too small with the usual potentials, and 2 to 4% with semicore ones, which free the next s and p shells. With either they were about 4% too small at O, and 3% too large at H. In four cells of amorphous InGaZnO₄, semicore potentials raised In's by 10%, Ga's by 9% and Zn's by 4%. No value here is corrected for that. In five defects' cells with the usual potentials, a cutoff of 600 eV or four k-points moved an element's in r²SCAN by under 1% on average. No larger cell was tried, and no second code has repeated a film.", "lab_check": "Against seven measured couplings of Zn, Ga and O in crystalline oxides and hydroxides, r²SCAN's median miss was 20%, which misses our bar of 15%, LAK's 20% and HSE06's 18%. r²SCAN's were 20 to 26% too small at three Ga, 43% at the one Zn, and up to 17% too large at three O. With semicore potentials, which we tried afterwards, its median miss was 18%. We found none at In or H, or in a film.", "series": "Quadrupole couplings: added H atoms in amorphous Ga–Zn oxide (Ga:Zn = 1:5)", "cell": {"name": "cell 6, site 72", "atoms_with_no_defect": "Ga12 Zn60 O78", "side_Å": 12.24, "film's_density_g/cm³": 5.27}, "charge": "−1", "hydrogen_is": "H on metal", "atoms_within_4_Å_of_the_defect_or_described_below,_by_their_numbers_in_this_cell,_xyz_in_Å": "H 150: 0.00 0.00 0.00; Zn 62: -0.11 1.38 0.84; Zn 43: 1.56 -0.69 -0.15; Zn 28: -0.51 -0.55 -2.36; O 106: -1.69 -1.46 -1.18; O 133: 0.63 -0.62 2.59; O 149: 1.26 -1.65 -1.92; O 122: 2.72 0.95 -0.13; Ga 4: -2.88 -0.63 -0.13; Zn 71: -1.02 -1.48 2.34; O 119: 0.42 2.97 -0.27; O 139: -0.98 1.38 -2.53; O 72: -2.86 1.20 -0.21; O 82: 1.43 1.95 2.10; O 80: -1.58 2.07 1.96; O 101: 2.21 -2.26 0.80; O 144: -2.71 -1.28 1.56; O 130: -0.65 -3.26 1.32; Zn 59: -1.50 -3.25 -0.47; Zn 12: 2.18 2.80 -0.98; Ga 8: -2.62 1.82 -1.89; Ga 2: 3.18 1.26 1.77; Zn 15: 2.20 -1.77 2.77", "about_this_form": ["This form came from a search for H on metal, which usually isn't the lowest at this charge: in r²SCAN a hydroxyl beside a metal–metal bond is often lower.", "The film doesn't go back once this defect is undone, so its changes include a lasting rearrangement."], "nuclei": [{"nucleus": "²H of atom 150", "is": "an H on metal", "neighbours_(and_how_many_O_each_metal_has)": "Zn at 1.62 Å (3 O), Zn at 1.71 Å (3 O); nearest O at 2.53 and 2.73 Å", "C_Q_MHz": {"r²SCAN": 0.06, "LAK": 0.061, "HSE06": 0.062}, "η": {"r²SCAN": 0.52, "LAK": 0.53, "HSE06": 0.51}}, {"nucleus": "¹⁷O of atom 106", "is": "the most changed O within 4 Å", "neighbours_(and_how_many_O_each_metal_has)": "Ga at 1.79 Å (4 O), Zn at 1.91 Å (4 O), Zn at 1.93 Å (4 O)", "from_the_defect_Å": 2.53, "in_the_perfect_film": "Ga at 1.93 Å (4 O), Zn at 1.99 Å (4 O), Zn at 2.06 Å (5 O), Zn at 2.16 Å (4 O)", "moved_from_there_Å": 1.89, "in_the_perfect_film_in_r²SCAN": {"C_Q_MHz": 4.01, "η": 0.9}, "C_Q_MHz": {"r²SCAN": 4.66, "LAK": 4.32, "HSE06": 4.85}, "η": {"r²SCAN": 0.27, "LAK": 0.28, "HSE06": 0.28}}, {"nucleus": "⁶⁷Zn of atom 62", "is": "the nearest metal to an H on metal", "neighbours": "O at 1.97, 2.01 and 2.07 Å; H at 1.62 Å; nearest metal Zn at 2.82 Å", "from_the_defect_Å": 1.62, "in_the_perfect_film": "O at 1.98, 1.99, 2.01 and 2.07 Å; nearest metal Zn at 2.85 Å", "moved_from_there_Å": 0.19, "in_the_perfect_film_in_r²SCAN": {"C_Q_MHz": 14.0, "η": 0.76}, "C_Q_MHz": {"r²SCAN": -16.7, "LAK": -17.3, "HSE06": -17.7}, "η": {"r²SCAN": 0.73, "LAK": 0.73, "HSE06": 0.72}}], "other_atoms_within_4_Å": {"columns": "the atom (and its neighbours), its distance from the defect in Å, C_Q in MHz in the perfect film in r²SCAN, the same here in r²SCAN, LAK and HSE06, and η here in r²SCAN", "rows": ["Zn 43 (3 O and 1 H, was 4 O) 1.71 18.3 -15.3 -15.6 -15.8 0.88", "Zn 28 (4 O, was 5 O) 2.48 15.9 -11.6 -11.8 -11.9 0.96", "O 133 (GaZn2) 2.73 4.15 4.72 4.57 4.82 0.21", "O 149 (GaZn3) 2.82 3.31 2.81 2.65 2.92 0.52", "O 122 (GaZn3) 2.89 3.11 3.76 3.62 3.83 0.23", "Ga 4 (4 O) 2.95 17.5 10.0 10.1 10.6 0.66", "Zn 71 (4 O) 2.95 -26.5 -29.9 -30.2 -31.3 0.23", "O 119 (Zn4) 3.01 2.35 2.36 2.26 2.40 0.73", "O 139 (GaZn2) 3.04 3.90 4.41 4.20 4.53 0.45", "O 72 (Ga2Zn) 3.11 5.28 5.04 4.77 5.19 0.30", "O 82 (Ga2Zn2) 3.21 3.10 3.09 2.95 3.17 0.57", "O 80 (GaZn2) 3.26 4.34 4.38 4.07 4.57 0.23", "O 101 (Zn4) 3.26 2.02 -1.99 1.91 -2.05 0.96", "O 144 (GaZn2) 3.38 4.14 4.17 3.91 4.33 0.23", "O 130 (Zn4) 3.58 2.35 2.93 2.78 3.02 0.86", "Zn 59 (4 O) 3.61 33.6 11.7 11.8 11.9 0.58", "Zn 12 (4 O) 3.68 -32.8 -34.2 -34.4 -36.1 0.40", "Ga 8 (4 O) 3.70 -12.0 -12.6 -12.6 -13.2 0.42", "Ga 2 (5 O) 3.85 -23.3 21.5 21.7 22.1 0.90", "Zn 15 (4 O) 3.96 36.6 36.9 37.6 37.2 0.34"]}, "run_times": ["r²SCAN ground state, with core levels and field gradients, in VASP, 2 runs (150 to 151 atoms): 393 to 452 s each on 16 vCPUs (AMD EPYC, Intel Xeon).", "LAK ground state, with core levels and field gradients, in VASP (151 atoms): 381 s on 16 vCPUs (AMD EPYC).", "HSE06 ground state, with core levels and field gradients, in VASP (151 atoms): 2,591 s on 16 vCPUs (AMD EPYC)."]}